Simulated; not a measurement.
{"what": "The least recoil energy that knocks SiF off a surface, as in sputtering and in the ion step of plasma atomic layer etching", "surface": "Si(110), with one H on each top Si atom, then modified (H replaced by F: 12 in the cell, or 9.6 per nm²)", "kick": "It's given to the group SiF, led by its Si, along the outward normal. All its atoms get the same velocity, whereas a real collision usually hits one. Of a recoil of the Si alone, only 60% would be the motion of the group as a whole, so its threshold could be quite different.", "series": "Other records change the material, its ending, the modifier, its coverage, the kicked atoms or the angle.", "method": "Born–Oppenheimer molecular dynamics in plane-wave PAW DFT, with r²SCAN in VASP, a cutoff of 400 eV and no dipole correction. It has a shifted 2×2 mesh, Gaussian smearing of 0.08 eV, whose free energy it follows, and the PAW files F, H and Si.", "search": "The kicked atoms are given one common velocity, and the rest start still, at 0 K. Velocity Verlet moves them on VASP's forces, with no thermostat and a time step that keeps each move under about 0.1 Å. As bonds stretch, the electrons are solved again from spin-polarised starts, and a lower state is taken. A trial near the threshold then goes back to about where that state became the lower. The energy that it still gains is added to the outward motion of the kicked atoms and their ligands. A trial ends once the leading atom has turned back, or has come clear, with whatever it carries, by 2.5 Å more than the covalent radii's sum and at least 4 Å, or by 0.8 Å less once it's over the whole slab and pulled by under 0.2 eV/Å. One that does neither in 1.6 ps or 700 steps, or that nears the slab's next image, counts as not leaving. One that is clear counts as leaving if it has energy to spare. That is its kinetic energy along the normal, less the binding that remains and the numerical drift of the total energy, of which a hot molecule, or one with atoms that weren't kicked, is charged only its rise's share. The binding comes from the slab and the fragment calculated apart, each neutral and as it stands. Kicks are tried until one that takes it off and one that doesn't lie within 6%. That assumes that a stronger kick never does less, which can fail where the atom runs into others or can take them with it. Where that seemed likely, a weaker kick was tried too.", "limits": "This is one site and one direction, and counts only the first flight. What leaves is taken to be neutral, and the electrons stay in their lowest state that was found. Their total spin is free to change, which a real flight may be too quick for, and would then cost more. There are no vibrations, which would spread the threshold, and no spin–orbit coupling, which would lower it for a heavy open-shell atom. It isn't the ion energy at which sputtering begins, since an ion passes on only part of its energy, and that has to be turned outwards.", "check_against_measurements": "Three thresholds in r²SCAN were checked against electron-beam damage. A threshold's largest part is the energy to free an atom, which was checked by 24 elements' cohesive energies, without zero-point or spin–orbit terms. In r²SCAN those are a mean of 0.36 eV (6%) off, and the differences between elements 0.51 eV (25%), of which 94% have the right sign. The three thresholds meet the marks that were set beforehand, but those differences miss theirs, of 20%, so a comparison between elemental solids is rough. Si's own cohesive energy is 4.67 eV, 0.2% over its sublimation enthalpy at 298 K (CODATA, 1989). Its bonds to other elements weren't checked.", "slab": "F₁₂H₁₂Si₆₀, over 125 Å². The slab was cut from the bulk crystal, with 5 atomic layers and an H-capped back. The lowest layer and its H are held. The modified layer is the lowest, in r²SCAN+rVV10 in our DFT code, of those that learned potentials proposed after 20,108 trial structures. A plasma leaves a layer that is less ordered, and often thicker. Its lattice is r²SCAN+rVV10's, from our DFT code. Its free atoms were relaxed in r²SCAN in VASP, to a largest force of 0.03 eV/Å.", "threshold_in_r²SCAN": {"eV": 8.48, "between_eV": [8.256, 8.71], "found": "as the middle of those two kicks, to within 2.7%", "the_Si_leaves_just_above_it_as": "SiF", "ratio_to_the_frozen_removal_energy": 1.34}, "the_kicked_atoms": {"about": "In r²SCAN, before the kick. Bonds are judged by distance, up to 1.25 times the covalent radii's sum, but none is counted between a compound's cations, and only one for an H on a non-metal. Bader's charges scatter by about 0.1 e between like atoms, and divide a bond between the host's own atoms unreliably.", "kicked_mass_Da": 47.1, "depth_of_the_Si_under_the_highest_atom_Å": 1.34, "bonds_to_the_rest_Å": {"Si–Si": [2.34, 2.34, 2.36]}, "bonds_within_the_group_Å": {"Si–F": [1.61]}, "Bader_charges_e": {"the_kicked_Si": 0.8, "the_whole_group": -0.04, "mean_of_the_atoms_that_hold_it": {"Si": 0.63}}, "the_slab's_gap_on_these_k_points_eV": 2.04}, "frozen_removal_energy": {"about": "The energy to take the kicked atoms far away with every atom frozen, theirs and the slab's, as single points on the r²SCAN structure. The slab and the free atoms are each neutral, and each the lowest that a few starting spins led to. The other methods start from r²SCAN's electronic states, and only rVV10 has long-range dispersion. Nothing relaxes, so it's more than a desorption energy.", "eV": {"r²SCAN": 6.35, "r²SCAN+rVV10": 6.55, "PBEsol": 6.22, "RPBE": 5.46, "HSE06": 6.35}, "the_methods": "agree that it costs energy", "spread_eV": 1.08, "spread_%_of_r²SCAN's": 17.0, "moments_in_r²SCAN_μB": {"free SiF": 1, "the slab that is left": 1.0}}, "trials_in_r²SCAN": [{"kick_eV": 8.256, "outcome": "the Si turned back", "after_fs": 284, "steps_calculated": 98, "highest_rise_of_the_group's_centre_Å": 3.49, "gained_by_changes_of_spin_state_eV": 0.06, "drift_of_the_total_energy_%_of_the_kick": 1.2}, {"kick_eV": 8.71, "outcome": "SiF leaves", "after_fs": 175, "steps_calculated": 67, "highest_rise_of_the_group's_centre_Å": 4.47, "kinetic_energy_along_the_normal_eV": 0.44, "binding_that_remains_eV": 0.27, "spare_eV": 0.08, "gained_by_changes_of_spin_state_eV": 0.03, "drift_of_the_total_energy_%_of_the_kick": 1.4}, {"kick_eV": 9.189, "outcome": "SiF leaves", "after_fs": 111, "steps_calculated": 50, "highest_rise_of_the_group's_centre_Å": 3.9, "kinetic_energy_along_the_normal_eV": 1.15, "binding_that_remains_eV": 0.35, "spare_eV": 0.72, "gained_by_changes_of_spin_state_eV": 0.03, "drift_of_the_total_energy_%_of_the_kick": 1.1}], "the_slowest_flight_that_left": {"about": "In r²SCAN, after the kick of 8.71 eV. The rise, the kinetic energy and the pull are along the normal, for the centre of mass of the kicked atoms with any ligands that hung on them, less any that have broken away. Their moment is that within the PAW spheres, which hold only part of it.", "columns": ["fs", "rise_Å", "kinetic_energy_eV", "the_cell's_potential_energy_eV", "pull_back_eV_per_Å", "moment_μB"], "rows": [[8.89, 0.52, 7.81, 0.89, 2.98, 0.0], [18.4, 1.03, 6.02, 2.46, 3.85, 0.0], [29.08, 1.51, 4.24, 3.85, 3.26, 0.0], [42.29, 2.01, 2.87, 5.0, 2.34, 0.0], [58.42, 2.51, 1.78, 6.12, 2.07, 0.0], [80.29, 3.01, 0.93, 6.93, 0.89, 0.12], [109.71, 3.52, 0.62, 7.1, 0.34, 0.17], [142.41, 4.01, 0.51, 6.9, 0.18, 0.23]], "hardest_pull_eV_per_Å": 3.85, "at_a_rise_of_Å": 1.03, "as_SiF_comes_clear": {"angle_from_the_normal_deg": 45, "kinetic_energy_of_its_sideways_motion_eV": 0.46, "kinetic_energy_of_its_rotation_and_vibration_eV": 0.04, "kinetic_energy_of_the_slab_eV": 0.91, "largest_move_of_an_atom_of_the_slab_Å": 0.56}}, "tests_of_the_method": {"The frozen removal energy in r²SCAN on a Γ-centred 3×3 mesh": {"eV": 6.34, "difference_eV": 0.0, "difference_%": -0.1}}, "structure": {"about": "In Å, with atoms counted from 0.", "cell": [[11.531, 0.0, 0.0], [0.0, 10.872, 0.0], [0.0, 0.0, 24.2]], "symbols": ["Si", "Si", "Si", "Si", "Si", "Si", "Si", "Si", "Si", "Si", "Si", "Si", "H", "H", "H", "H", "H", "H", "H", "H", "H", "H", "H", "H", "Si", "Si", "Si", "Si", "Si", "Si", "Si", "Si", "Si", "Si", "Si", "Si", "Si", "Si", "Si", "Si", "Si", "Si", "Si", "Si", "Si", "Si", "Si", "Si", "Si", "Si", "Si", "Si", "Si", "Si", "Si", "Si", "Si", "Si", "Si", "Si", "Si", "Si", "Si", "Si", "Si", "Si", "Si", "Si", "Si", "Si", "Si", "Si", "F", "F", "F", "F", "F", "F", "F", "F", "F", "F", "F", "F"], "positions": [[9.609, 4.077, 3.214], [9.609, 9.513, 3.214], [1.922, 4.077, 3.214], [1.922, 9.513, 3.214], [5.766, 4.077, 3.214], [5.766, 9.513, 3.214], [7.687, 0.0, 3.214], [7.687, 5.436, 3.214], [0.0, 0.0, 3.214], [0.0, 5.436, 3.214], [3.844, 0.0, 3.214], [3.844, 5.436, 3.214], [9.609, 3.203, 2.0], [9.609, 8.639, 2.0], [1.922, 3.203, 2.0], [1.922, 8.639, 2.0], [5.766, 3.203, 2.0], [5.766, 8.639, 2.0], [7.687, 0.874, 2.0], [7.687, 6.31, 2.0], [0.0, 0.874, 2.0], [0.0, 6.31, 2.0], [3.844, 0.874, 2.0], [3.844, 6.31, 2.0], [0.001, 6.79, 5.128], [0.001, 1.354, 5.128], [3.845, 6.791, 5.127], [3.845, 1.355, 5.127], [7.687, 6.791, 5.127], [7.687, 1.355, 5.127], [9.609, 2.713, 5.127], [9.609, 8.149, 5.127], [1.923, 2.713, 5.128], [1.923, 8.149, 5.128], [5.766, 2.714, 5.127], [5.766, 8.15, 5.127], [1.922, 9.51, 7.049], [1.922, 4.074, 7.049], [5.766, 9.505, 7.052], [5.766, 4.069, 7.052], [9.61, 9.51, 7.047], [9.61, 4.074, 7.047], [0.001, 5.432, 7.048], [0.001, -0.004, 7.048], [3.843, 5.426, 7.042], [3.843, -0.009, 7.042], [7.689, 5.427, 7.043], [7.689, -0.009, 7.043], [3.839, 1.345, 8.962], [3.839, 6.781, 8.962], [7.694, 1.346, 8.964], [7.694, 6.782, 8.964], [0.001, 1.369, 8.959], [0.001, 6.805, 8.959], [1.928, 8.163, 8.978], [1.928, 2.727, 8.977], [5.766, 8.14, 8.972], [5.766, 2.704, 8.972], [9.605, 8.164, 8.975], [9.605, 2.728, 8.975], [5.767, 4.08, 10.891], [5.767, 9.515, 10.891], [9.618, 4.102, 10.9], [9.618, 9.538, 10.9], [1.915, 4.1, 10.903], [1.915, 9.536, 10.904], [3.85, 10.863, 10.891], [3.85, 5.427, 10.89], [7.682, 10.864, 10.893], [7.682, 5.428, 10.893], [0.001, 10.886, 10.881], [0.001, 5.45, 10.881], [3.892, 11.837, 12.174], [7.639, 11.83, 12.184], [5.768, 3.183, 12.229], [0.002, 6.399, 12.185], [9.658, 3.178, 12.218], [0.002, 11.834, 12.185], [5.768, 8.619, 12.229], [1.872, 8.619, 12.227], [1.872, 3.184, 12.227], [9.658, 8.613, 12.218], [7.639, 6.395, 12.183], [3.892, 6.401, 12.175]], "held_atoms": [0, 1, 2, 3, 4, 5, 6, 7, 8, 9, 10, 11, 12, 13, 14, 15, 16, 17, 18, 19, 20, 21, 22, 23], "kicked_atoms": [60, 74], "direction_of_the_kick": [0, 0, 1], "moves_of_over_0.2_Å_by_the_end_of_the_trial_at_8.71_eV": {"Si 60": [0.02, 1.69, 4.46], "F 74": [-0.08, 1.76, 4.48], "F 77": [-0.01, -0.27, 0.14], "F 79": [0.07, 0.18, 0.19], "F 80": [-0.14, -0.16, 0.08], "F 81": [-0.07, 0.17, 0.19], "F 82": [0.07, -0.41, 0.37], "F 83": [0.02, -0.44, 0.35]}}, "run_times": ["r²SCAN relaxation in VASP (84 atoms): 973 s on 32 vCPUs (AMD EPYC).", "single point in VASP (r²SCAN), 6 runs (82 to 84 atoms): 56 to 1,438 s each on 32 vCPUs (AMD EPYC, Intel Xeon).", "single points of a free atom or molecule in VASP, in several spin states (r²SCAN), 3 runs (2 atoms): 29 to 46 s each on 16 vCPUs (AMD EPYC).", "a leg of a r²SCAN trajectory in VASP, 7 runs (84 atoms): 2,222 to 5,865 s each on 32 vCPUs (AMD EPYC).", "single points in VASP (r²SCAN, r²SCAN+rVV10, PBEsol, RPBE), 2 runs (82 to 84 atoms): 153 to 730 s each on 32 vCPUs (AMD EPYC, Intel Xeon).", "single points of a free atom or molecule in VASP, in several spin states (r²SCAN, r²SCAN+rVV10, PBEsol, RPBE) (2 atoms): 62 s on 16 vCPUs (Intel Xeon).", "r²SCAN single point in VASP, with Bader's charges by critic2 (84 atoms): 79 s on 32 vCPUs (AMD EPYC).", "single points in VASP (r²SCAN, HSE06), 2 runs (82 to 84 atoms): 1,976 to 4,036 s each on 32 vCPUs (AMD EPYC, Intel Xeon).", "single points of a free atom or molecule in VASP, in several spin states (r²SCAN, HSE06) (2 atoms): 43 s on 16 vCPUs (AMD EPYC)."]}